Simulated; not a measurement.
{"title": "S in place of Si, by its depth in H-covered Si(001)-2×1, strained by −3.0% in its plane", "sort": "surface segregation", "process": "epitaxy on Si from the vapour, or its doping, pretreatment or contamination", "equation": "S (deep) + Si (shallow) → S (shallow) + Si (deep)", "surface": "H-covered Si(001)-2×1, strained by −3.0% in its plane: rows of dimers, eight to a cell. Each dangling bond bears H.", "series": [{"series": "surface segregation, as the dopant changes (crystal: Si; face: (001)-2×1; cover: H; strain: strained by −3.0% in its plane)", "what_changes": "the dopant", "here": "S"}, {"series": "surface segregation, as the strain changes (dopant: S; crystal: Si; face: (001)-2×1; cover: H)", "what_changes": "the strain", "here": "strained by −3.0% in its plane"}, {"series": "surface segregation, as the cover changes (dopant: S; crystal: Si; face: (001)-2×1; strain: strained by −3.0% in its plane)", "what_changes": "the cover", "here": "H"}], "method": {"slab": "The slab has 14 atomic layers, and was built, before its strain, at the bulk's r²SCAN+rVV10 lattice constants. Its lowest two layers are held, as is the underside's ending of H. The top's reconstruction and cover were chosen, and weren't tested against others. The dopant was relaxed from the lattice's sites, and from those with four neighbours in the lattice also with one bond stretched. No other form, such as an interstitial, was searched for. For this record DFT relaxed all but the 64 held atoms of the slab's 272 (Si₂₂₃H₄₈S), in a periodic cell of 14.91 by 14.91 Å at 90° (2.22 nm²) that is 32.5 Å high. Any DFT that went into making the slab beforehand, as for its lattice constants, was done in our DFT code, another plane-wave PAW code.", "dft": "Plane-wave PAW DFT in VASP 6.6.1, with a cutoff of 500 eV, the single k-point (0.25, 0.25), Gaussian smearing of 0.02 eV and a dipole correction. Each gas is one molecule in a box, at the same cutoff. The PAW datasets are VASP's H_GW, S_h and Si, whose projectors are applied in real space on slabs. Structures were converged on r²SCAN+rVV10's own forces, to 0.03 eV/Å unless a doubt says otherwise, by our optimiser, in which a learned potential only chooses the next point. Each energy is then a single point from a fresh start, with its total moment held at a whole number. Where a closed shell on a slab had orbitals that polarise easily, or a narrow gap, a start with opposed moments was tried too, and a triplet if that won, if the gap was narrow or, in r²SCAN+rVV10, if one atom had filled and empty levels close together. A molecule with a small gap was tried at other total moments. Other methods began from r²SCAN+rVV10's moments, and on a slab kept an open shell's total. The lowest state is given, and that search can miss a lower one. The values in HSE06-D3(BJ), rev-vdW-DF2 and RPBE are such single points on r²SCAN+rVV10's structures, and not those methods' own minima or saddles. RPBE has no dispersion term, so can put a state that dispersion binds, as it does a large adsorbed molecule, far too high. Short launches in RPBE start each run, seed its spins, and print the charges of r²SCAN+rVV10's orbitals, which they then hold still. Their energies and forces, of which VASP can warn, aren't used.", "search": "Each slab was relaxed by DFT from the built lattice, with no search for rebuilt forms, so a lower form may exist."}, "known_errors": ["This sort of step missed our check against measurements. Against 6 measured segregation enthalpies on Si(001) and Ge(001), r²SCAN+rVV10 was off by 0.29 eV on average (53% of their mean size), and too low in 4. On the same structures the error was 0.30 eV (53%) in HSE06-D3(BJ), 0.26 eV (47%) in rev-vdW-DF2, 0.28 eV (51%) in RPBE. Of 9 differences over 0.3 eV between those cases, r²SCAN+rVV10 had the right sign in 8, and was off by 0.39 eV (72%) on average. The references are all one laboratory's, from growth that may not have reached equilibrium, and no compound was checked. These checks, and any counts of repeated searches, are from calculations in our DFT code, another code. On our DFT code's structures for 81 cases, VASP's barriers and energies differed from that code's by a mean 0.016 eV in r²SCAN+rVV10 (1.4% of their mean size), by 0.009 eV or less in HSE06-D3(BJ) and RPBE (under 1%), and by 0.031 eV in rev-vdW-DF2 (3%). In the 38 quickest of 64 cases that were repeated whole, r²SCAN+rVV10's values differed by a median 0.013 eV (1%). But three of those searches ended with another path or site, and had values up to fourfold, or 1.5 eV, apart.", "In our DFT code, a finer k-mesh moved barriers and reaction energies by under 0.01 eV on average (under 1%), and by 0.17 eV at most.", "Segregation energies can depend more on the k-mesh than that average, where the dopant gives a carrier. A dopant can also give its carrier to the surface's own states, and its energy then needn't have levelled off by the deep reference's layer. Those tests were in our DFT code.", "Energies are electronic ones, extrapolated to no smearing, with no zero-point, thermal or entropy terms and no spin–orbit coupling. They hold for this slab and coverage, and the slab's size wasn't varied for this case."], "doubts": ["Some of these results are doubtful; see the notes after them."], "values": [{"quantity": "segregation energy to the top atomic layer", "definition": "The neutral slab's energy with the S atom there, less that with it in the ninth atomic layer, so it's negative where the shallower site is favoured. There is one S atom to 222 Å² of the face, so neither state is the dilute bulk's. In a covered site the S atom starts bonded to that site's H.", "eV": {"r²SCAN+rVV10": -0.57, "HSE06-D3(BJ)": -0.89, "rev-vdW-DF2": -0.46, "RPBE": -0.44}, "agreement": "The slab's 3 methods with dispersion agree on the sign, and span 0.43 eV, or 75% of r²SCAN+rVV10's value. RPBE, without dispersion, has the same sign as r²SCAN+rVV10."}, {"quantity": "segregation energy to the second atomic layer", "definition": "As for the value before, at this site.", "eV": {"r²SCAN+rVV10": -0.38, "HSE06-D3(BJ)": -0.63, "rev-vdW-DF2": -0.31, "RPBE": -0.31}, "agreement": "The slab's 3 methods with dispersion agree on the sign, and span 0.32 eV, or 84% of r²SCAN+rVV10's value. RPBE, without dispersion, has the same sign as r²SCAN+rVV10."}, {"quantity": "segregation energy to the third atomic layer (between the dimer rows), with further reactions", "definition": "The neutral slab's energy with the S atom there, less that with it in the ninth atomic layer, so it's negative where the shallower site is favoured. There is one S atom to 222 Å² of the face, so neither state is the dilute bulk's. In a covered site the S atom starts bonded to that site's H. It isn't that of the equation as written, since other bonds have changed too (in the state “S in the third atomic layer (between the dimer rows)”, S38–Si54 and S38–Si58 parted).", "eV": {"r²SCAN+rVV10": -0.06, "HSE06-D3(BJ)": -0.07, "rev-vdW-DF2": -0.1, "RPBE": -0.23}, "agreement": "The slab's 3 methods with dispersion agree on the sign, and span 0.04 eV. RPBE, without dispersion, has the same sign as r²SCAN+rVV10."}, {"quantity": "segregation energy to the third atomic layer (under a dimer row)", "definition": "The neutral slab's energy with the S atom there, less that with it in the ninth atomic layer, so it's negative where the shallower site is favoured. There is one S atom to 222 Å² of the face, so neither state is the dilute bulk's. In a covered site the S atom starts bonded to that site's H.", "eV": {"r²SCAN+rVV10": -0.52, "HSE06-D3(BJ)": -0.72, "rev-vdW-DF2": -0.43, "RPBE": -0.44}, "agreement": "The slab's 3 methods with dispersion agree on the sign, and span 0.29 eV, or 56% of r²SCAN+rVV10's value. RPBE, without dispersion, has the same sign as r²SCAN+rVV10."}, {"quantity": "segregation energy to the fourth atomic layer (between the dimer rows)", "definition": "As for the value before, at this site.", "eV": {"r²SCAN+rVV10": -0.09, "HSE06-D3(BJ)": -0.09, "rev-vdW-DF2": -0.14, "RPBE": -0.26}, "agreement": "The slab's 3 methods with dispersion agree on the sign, and span 0.05 eV. RPBE, without dispersion, has the same sign as r²SCAN+rVV10."}, {"quantity": "segregation energy to the fourth atomic layer (under a dimer row)", "definition": "As for the value before, at this site.", "eV": {"r²SCAN+rVV10": 0.07, "HSE06-D3(BJ)": 0.04, "rev-vdW-DF2": 0.07, "RPBE": 0.08}, "agreement": "The slab's 3 methods with dispersion agree on the sign, and span 0.03 eV. RPBE, without dispersion, has the same sign as r²SCAN+rVV10."}, {"quantity": "segregation energy to the sixth atomic layer", "definition": "As for the value before, at this site.", "eV": {"r²SCAN+rVV10": 0.01, "HSE06-D3(BJ)": null, "rev-vdW-DF2": 0.0, "RPBE": -0.01}, "agreement": "The slab's 2 methods with dispersion span 0.01 eV."}, {"quantity": "segregation energy to the top atomic layer, with that site's H gone to the gas as ½ H₂", "definition": "The energy of the slab with a bare S atom in its top layer and of half a H₂ molecule, less that of the wholly covered slab with the S atom in the ninth atomic layer.", "eV": {"r²SCAN+rVV10": -1.24, "HSE06-D3(BJ)": -1.36, "rev-vdW-DF2": -1.13, "RPBE": -1.24}, "agreement": "The slab's 3 methods with dispersion agree on the sign, and span 0.23 eV, or 19% of r²SCAN+rVV10's value. RPBE, without dispersion, has the same sign as r²SCAN+rVV10."}], "notes": ["HSE06-D3(BJ) gave no energy for the state “S in the sixth atomic layer”. Its calculation crashed, or ran out of time or memory.", "HSE06-D3(BJ)'s values, and any that build on them, are less sure for the state “S in the fourth atomic layer (under a dimer row)”, the state “S in the ninth atomic layer” and the state “S in the top atomic layer, without that site's H”, where r²SCAN+rVV10's gap is under 0.3 eV, since exact exchange on so few k-points can open a false gap.", "HSE06-D3(BJ)'s exact exchange is on VASP's coarser grid (PRECFOCK = Fast). "], "states": {"about": "All of these are r²SCAN+rVV10's, unless a key names another method. An atom's number is its place in the cell, and a bonded neighbour is any atom within about 1.3 times the sum of the covalent radii, which at a saddle can be a mere contact. An atom's moment is that within its Voronoi cell. A slab's gap and edges are those of the whole thin slab at its k-points, surface states and underside included, so they aren't the material's own. Those points omit Γ, so they can overstate even the slab's gap, and serve only to compare states. Where a molecule has no bound empty level, its LUMO is a state of its box. The dipole is the whole cell's, and is positive where its positive end is on top. Bader's charges are left out where their basins were doubtful, and on a slab with covalent bonds between like atoms, where their signs can mislead. Hirshfeld's are on another scale, and are usually several times smaller. ", "each": [{"state": "S in the top atomic layer", "formula": "Si₂₂₃H₄₈S", "forms_relaxed_by_dft": 1, "bonded_neighbours_Å": {"S11": "H271 1.38, Si27 2.29, Si23 2.29"}, "hirshfeld_charges_e": {"S11": 0.07}, "gap_eV": {"r²SCAN+rVV10": 1.01, "HSE06-D3(BJ)": 1.37}, "band_edges_from_the_vacuum_eV": {"r²SCAN+rVV10": {"highest_filled": -4.83, "lowest_empty": -3.83}, "HSE06-D3(BJ)": {"highest_filled": -5.02, "lowest_empty": -3.65}}, "dipole_e_Å": 0.17, "positions_Å": "S11 7.26 7.46 24.87; Si23 7.52 5.60 23.57; Si27 7.52 9.32 23.57; H271 5.89 7.46 24.73"}, {"state": "S in the second atomic layer", "formula": "Si₂₂₃H₄₈S", "forms_relaxed_by_dft": 2, "bonded_neighbours_Å": {"S23": "Si7 2.24, Si39 2.25, Si38 2.27"}, "hirshfeld_charges_e": {"S23": 0.01}, "gap_eV": {"r²SCAN+rVV10": 0.77, "HSE06-D3(BJ)": 1.14}, "band_edges_from_the_vacuum_eV": {"r²SCAN+rVV10": {"highest_filled": -4.76, "lowest_empty": -3.99}, "HSE06-D3(BJ)": {"highest_filled": -4.95, "lowest_empty": -3.81}}, "dipole_e_Å": -0.02, "positions_Å": "Si7 8.02 3.85 24.70; S23 7.53 5.60 23.38; Si38 5.57 5.53 22.23; Si39 9.34 5.61 22.05"}, {"state": "S in the third atomic layer (between the dimer rows)", "formula": "Si₂₂₃H₄₈S", "forms_relaxed_by_dft": 2, "bonded_neighbours_Å": {"S38": "Si22 2.16, Si23 2.16"}, "hirshfeld_charges_e": {"S38": -0.12}, "gap_eV": {"r²SCAN+rVV10": 1.1, "HSE06-D3(BJ)": 1.5}, "band_edges_from_the_vacuum_eV": {"r²SCAN+rVV10": {"highest_filled": -4.82, "lowest_empty": -3.72}, "HSE06-D3(BJ)": {"highest_filled": -5.05, "lowest_empty": -3.55}}, "dipole_e_Å": 0.35, "positions_Å": "Si22 3.54 5.60 24.15; Si23 7.64 5.60 24.15; S38 5.59 5.61 23.46"}, {"state": "S in the third atomic layer (under a dimer row)", "formula": "Si₂₂₃H₄₈S", "forms_relaxed_by_dft": 2, "bonded_neighbours_Å": {"S39": "Si24 2.25, Si59 2.25, Si55 2.25"}, "hirshfeld_charges_e": {"S39": 0.02}, "gap_eV": {"r²SCAN+rVV10": 0.73, "HSE06-D3(BJ)": 1.04}, "band_edges_from_the_vacuum_eV": {"r²SCAN+rVV10": {"highest_filled": -4.68, "lowest_empty": -3.95}, "HSE06-D3(BJ)": {"highest_filled": -4.81, "lowest_empty": -3.78}}, "dipole_e_Å": 0.01, "positions_Å": "Si24 10.95 5.59 23.44; S39 9.24 5.59 21.98; Si55 9.35 3.73 20.71; Si59 9.34 7.45 20.71"}, {"state": "S in the fourth atomic layer (between the dimer rows)", "formula": "Si₂₂₃H₄₈S", "forms_relaxed_by_dft": 2, "bonded_neighbours_Å": {"S58": "Si42 2.17, Si38 2.17"}, "hirshfeld_charges_e": {"S58": -0.07}, "gap_eV": {"r²SCAN+rVV10": 1.07, "HSE06-D3(BJ)": 1.46}, "band_edges_from_the_vacuum_eV": {"r²SCAN+rVV10": {"highest_filled": -4.78, "lowest_empty": -3.71}, "HSE06-D3(BJ)": {"highest_filled": -5.0, "lowest_empty": -3.53}}, "dipole_e_Å": 0.37, "positions_Å": "Si38 5.59 5.53 22.78; Si42 5.59 9.38 22.77; S58 5.59 7.46 21.78"}, {"state": "S in the fourth atomic layer (under a dimer row)", "formula": "Si₂₂₃H₄₈S", "forms_relaxed_by_dft": 2, "bonded_neighbours_Å": {"S59": "Si43 2.34, Si39 2.35, Si75 2.43, Si76 2.43"}, "hirshfeld_charges_e": {"S59": 0.04}, "gap_eV": {"r²SCAN+rVV10": 0.22, "HSE06-D3(BJ)": 0.31}, "band_edges_from_the_vacuum_eV": {"r²SCAN+rVV10": {"highest_filled": -3.81, "lowest_empty": -3.58}, "HSE06-D3(BJ)": {"highest_filled": -3.74, "lowest_empty": -3.43}}, "dipole_e_Å": 0.53, "positions_Å": "Si39 9.33 5.56 22.18; Si43 9.31 9.36 22.17; S59 9.32 7.46 20.80; Si75 7.33 7.47 19.41; Si76 11.31 7.45 19.41"}, {"state": "S in the sixth atomic layer", "formula": "Si₂₂₃H₄₈S", "forms_relaxed_by_dft": 2, "bonded_neighbours_Å": {"S87": "Si102 2.36, Si71 2.39, Si75 2.39, Si103 2.51"}, "hirshfeld_charges_e": {"S87": 0.04}, "gap_eV": {"r²SCAN+rVV10": 0.24}, "band_edges_from_the_vacuum_eV": {"r²SCAN+rVV10": {"highest_filled": -3.96, "lowest_empty": -3.73}}, "dipole_e_Å": 0.33, "positions_Å": "Si71 7.37 3.69 19.56; Si75 7.36 7.50 19.57; S87 7.42 5.59 18.12; Si102 5.56 5.59 16.65; Si103 9.41 5.59 16.60"}, {"state": "S in the ninth atomic layer", "formula": "Si₂₂₃H₄₈S", "forms_relaxed_by_dft": 2, "bonded_neighbours_Å": {"S139": "Si151 2.39, Si122 2.39, Si155 2.39, Si123 2.47"}, "hirshfeld_charges_e": {"S139": 0.04}, "gap_eV": {"r²SCAN+rVV10": 0.27, "HSE06-D3(BJ)": 0.38}, "band_edges_from_the_vacuum_eV": {"r²SCAN+rVV10": {"highest_filled": -4.02, "lowest_empty": -3.76}, "HSE06-D3(BJ)": {"highest_filled": -3.95, "lowest_empty": -3.57}}, "dipole_e_Å": 0.21, "positions_Å": "Si122 5.56 7.46 15.35; Si123 9.40 7.44 15.45; S139 7.47 7.46 13.91; Si151 7.46 5.55 12.47; Si155 7.44 9.37 12.47"}, {"state": "S in the top atomic layer, without that site's H", "formula": "Si₂₂₃H₄₇S", "forms_relaxed_by_dft": 1, "bonded_neighbours_Å": {"S11": "Si23 2.28, Si27 2.29, Si12 2.32"}, "hirshfeld_charges_e": {"S11": -0.01}, "moments_muB": {"cell": 1.0}, "gap_eV": {"r²SCAN+rVV10": 0.03, "HSE06-D3(BJ)": 0.06}, "dipole_e_Å": 0.73, "positions_Å": "S11 8.07 7.45 24.78; Si12 10.40 7.45 24.78; Si23 7.59 5.60 23.55; Si27 7.58 9.32 23.55"}, {"state": "H₂ in the gas", "formula": "H₂", "bonded_neighbours_Å": {"H1": "H2 0.74"}, "hirshfeld_charges_e": {"H1": 0.0}, "homo_lumo_gap_eV": {"r²SCAN+rVV10": 10.86, "HSE06-D3(BJ)": 11.46}}]}, "notes_on_the_results": {"doubts": ["As DFT relaxed the state “S in the top atomic layer”, S11–Si12 parted.", "As DFT relaxed the state “S in the third atomic layer (between the dimer rows)”, Si54–Si58 formed, and S38–Si54 parted.", "As DFT relaxed the state “S in the fourth atomic layer (between the dimer rows)”, Si74–Si75 formed.", "The slab is bonded otherwise in the state “S in the top atomic layer” than in “S in the ninth atomic layer” (S11–Si12 parted), so the energy between them includes that rebuilding.", "The slab is bonded otherwise in the state “S in the second atomic layer” than in “S in the ninth atomic layer” (Si11–S23 parted), so the energy between them includes that rebuilding.", "The slab is bonded otherwise in the state “S in the third atomic layer (between the dimer rows)” than in “S in the ninth atomic layer” (Si54–Si58 formed, and S38–Si54 parted), so the energy between them includes that rebuilding.", "The slab is bonded otherwise in the state “S in the third atomic layer (under a dimer row)” than in “S in the ninth atomic layer” (Si23–S39 parted), so the energy between them includes that rebuilding.", "The slab is bonded otherwise in the state “S in the fourth atomic layer (between the dimer rows)” than in “S in the ninth atomic layer” (Si74–Si75 formed), so the energy between them includes that rebuilding.", "In the state “S in the third atomic layer (between the dimer rows)”, S38–Si58 has opened to 2.97 Å, so the dopant doesn't have all of that site's bonds.", "In the state “S in the fourth atomic layer (between the dimer rows)”, S58–Si74 has opened to 2.82 Å and S58–Si75 has opened to 2.82 Å, so the dopant doesn't have all of that site's bonds.", "In the state “S in the top atomic layer, without that site's H” the slab has no gap over its k-points, as where a carrier spreads through it, so its total moment is only the one that was imposed. "]}, "run_times": ["r²SCAN+rVV10 relaxation in VASP, with the learned potential PET-MAD choosing the steps, 16 runs (271 to 272 atoms): 1,499 to 10,603 s each on 32 vCPUs (AMD EPYC, Intel Xeon).", "r²SCAN+rVV10 single point in VASP, after a rough start in RPBE, 16 runs (271 to 272 atoms): 938 to 8,264 s each on 32 vCPUs (AMD EPYC, Intel Xeon).", "r²SCAN+rVV10 relaxation of a molecule in VASP, with the learned potential PET-MAD choosing the steps (2 atoms): 67 s on 8 vCPUs (AMD EPYC).", "r²SCAN+rVV10 single point of a molecule in VASP, after a rough start in RPBE (2 atoms): 107 s on 8 vCPUs (Intel Xeon).", "rev-vdW-DF2 single point in VASP, after a rough start in RPBE, 9 runs (271 to 272 atoms): 780 to 3,845 s each on 32 vCPUs (AMD EPYC, Intel Xeon).", "RPBE single point in VASP, after a rough start in RPBE, 9 runs (271 to 272 atoms): 487 to 1,879 s each on 32 vCPUs (AMD EPYC, Intel Xeon).", "HSE06-D3(BJ) single point in VASP, after a rough start in RPBE, 8 runs (271 to 272 atoms): 4,691 to 47,552 s each on 32 vCPUs (AMD EPYC, Intel Xeon).", "a single point in VASP, with no result as it passed its time limit, 2 runs: 54,004 s each on 32 vCPUs (AMD EPYC, Intel Xeon).", "rev-vdW-DF2 single point of a molecule in VASP, after a rough start in RPBE (2 atoms): 34 s on 8 vCPUs (AMD EPYC).", "RPBE single point of a molecule in VASP, after a rough start in RPBE (2 atoms): 19 s on 8 vCPUs (AMD EPYC).", "HSE06-D3(BJ) single point of a molecule in VASP, after a rough start in RPBE (2 atoms): 26 s on 8 vCPUs (AMD EPYC)."]}